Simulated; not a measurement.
{"fragment": "Al(C2H5)2(EtCp)", "formula": "AlC11H19", "abbreviations": {"EtCp": "ethylcyclopentadienyl, C7H9"}, "face": "RuAl(100)", "about": "Part of a network of reactions for the thermal atomic layer deposition of RuAl on itself. The slab was cut from the crystal at rev-vdW-DF2's lattice (a = 2.993 Å), and is 8.8 Å thick, with its lowest 57% of atoms held and Al outermost. In rev-vdW-DF2 it had the lowest surface energy of 8 endings of 5 low-index faces that aren't polar, each in its smallest cell, at chemical potentials midway between those of the film's equilibria with its two neighbouring solids. In rev-vdW-DF2's tests of this slab with Cl, CO and an adatom, a finer k-mesh than the energies' moved an energy of adsorption by up to 0.02 eV (0.9%), a wider cell (where the site was the same) by 0.02 eV (0.9%), and more held layers by 0.02 eV (1.2%), where the percentages are of those energies' mean size.", "method": "Plane-wave PAW DFT. rev-vdW-DF2 made the structures and vibrations, from starts that learned potentials proposed, and r²SCAN+rVV10, optB88-vdW and RPBE are single points on those structures. optB88-vdW is close kin to rev-vdW-DF2, so their agreement shows little, and RPBE has no dispersion, so it binds large fragments too weakly. A star marks what is adsorbed. Each fragment is alone in its cell on a clean face, where a film that grows is crowded and rough. Energies are electronic, with no zero-point energy unless they say so. The slab is Al72Ru54, with its lowest 72 atoms held, in a cell of 1.61 nm² by 27.5 Å, with a dipole correction. Its k-mesh is 2×2 shifted for structures and 3×3 for energies, which are extrapolated from a Gaussian smearing of 0.2 eV. Each energy had a search for lower electronic states. rev-vdW-DF2's also tested for a magnet, and the other methods have spin only where it found one. Free molecules and solids were relaxed in rev-vdW-DF2 too, in cells and meshes of their own, and each method has one cutoff for them and the slab. Atoms count as bonded within 1.22 times the sum of their covalent radii plus 0.1 Å, and hollows of different stacking aren't told apart. Wavenumbers are with the slab held still, so by the reduced mass the stretch of a bond to one of its atoms is too low, by up to about half where that atom is much the lighter.", "search": "The learned potential PET-MAD relaxed 112 starts, which were made by docking it at random sites. It then tried 96 changes to the lowest. Another learned potential relaxed 144 more starts. DFT relaxed 5 of the proposed structures. Its state came from none of those searches' starts, but from a second search or a saddle's descent.", "known_errors": ["Against 9 binding energies of H, O and small molecules on Ru, Rh and Ir, derived from measurements, the mean absolute error was 0.33 eV (29% of the mean size) in rev-vdW-DF2, 0.49 (43%) in r²SCAN+rVV10, 0.33 (29%) in optB88-vdW and 0.29 (25%) in RPBE. In rev-vdW-DF2, all of them were too strong. RPBE's error is mostly that of NH₃ and two alkanes, which it binds too weakly or not at all. In rev-vdW-DF2, 7 differences between them of over 0.2 eV (0.61 on average) were 25% off, and 100% had the right sign. So rev-vdW-DF2 missed our pass mark (0.2 eV and 25%, with differences under 50% off and 85% right in sign). Trends between faces are barely tested. No measured case had a halogen, a precursor or a large ligand, or was on Mo or a compound.", "In all 26 whole reactions that were checked against tabulated enthalpies (of metal halides, carbonyls and RuO₄), all four methods put the way from the gaseous precursor to the film too far uphill, by a mean 1.6 to 1.9 eV a molecule (47% to 57% of the mean size). Their spread doesn't show this error, and how it's shared among the steps is unknown.", "A random 75 early fragments were searched again, about three times as hard and from another seed. In rev-vdW-DF2 that found a state over 0.1 eV lower (3% of a mean formation energy) in 6 of them, by at most 0.8 eV. The larger ones among them had had about 50 to 65 starts on PET-MAD, where later ones have 112."], "first_starts_that_became_something_else_on_PET-MAD": {"Al(C2H5)(EtCp)* + C2H5*": 2, "Al(cyclo[C(CH2CH3)CHCCHCH])(C2H5)2* + H*": 1}, "adsorption_energy_eV": {"reaction": "Al(C2H5)2(EtCp)(g) → Al(C2H5)2(EtCp)*", "rev-vdW-DF2": -1.91, "r²SCAN+rVV10": -1.87, "optB88-vdW": -1.98, "RPBE": -0.02, "range": "1.96 eV, 136% of their mean size (0.11 eV without RPBE)", "signs": "too near zero to tell"}, "formation_energy_eV": {"reaction": "Al(solid) + 11 CH4(g) → Al(C2H5)2(EtCp)* + 12.5 H2(g)", "rev-vdW-DF2": 7.81, "r²SCAN+rVV10": 9.07, "optB88-vdW": 7.51, "RPBE": 11.22, "range": "3.71 eV, 42% of their mean size (1.56 eV without RPBE)", "signs": "agree"}, "desorption": {"about": "Whole, by detailed balance with an ideal gas, assuming that every collision sticks with no barrier, on 15 sites a nm². It may react sooner. The adsorbate's atoms vibrate harmonically on a rigid slab, with imaginary modes and those under 50 cm⁻¹ raised to that, which understates the entropy of what is loosely bound.", "°C": [200, 300, 400], "rev-vdW-DF2_zero_point_change_on_adsorbing_eV": -0.08, "free_energy_of_adsorption_at_10_Pa_eV": {"rev-vdW-DF2": [-0.39, -0.06, 0.26], "r²SCAN+rVV10": [-0.34, -0.01, 0.31], "optB88-vdW": [-0.46, -0.13, 0.19]}, "log10_rate_constant_per_s": {"rev-vdW-DF2": [-0.4, 3.2, 5.7], "r²SCAN+rVV10": [0.1, 3.6, 6.0], "optB88-vdW": [-1.1, 2.6, 5.2], "range": [1.2, 1.0, 0.8]}, "unbound_at_this_structure_or_too_weakly_bound_for_a_rate_in": ["RPBE"]}, "in_rev-vdW-DF2": {"bonded": "Al to 3 Al and 1 Ru; C to 1 Al (×4)", "bonds_to_the_slab_Å": {"Al1–Al(s)": [2.53, 2.65, 3.0], "Al1–Ru(s)": [2.69], "C9–Al(s)": [2.38], "C24–Al(s)": [2.12], "C26–Al(s)": [2.13], "C28–Al(s)": [2.1]}, "own_bonds_Å": {"Al1–C2": 2.0, "C2–C5": 1.53, "Al1–C9": 2.11, "C9–C12": 1.54, "C16–C20": 1.53, "C20–C23": 1.5, "C23–C24": 1.47, "Al1–C26": 2.43, "C24–C26": 1.57, "C26–C28": 1.59, "C23–C30": 1.38, "C28–C30": 1.49}, "bader_charge_e": -1.75, "bader_charges_e": {"Al1": 2.01, "C2": -0.63, "C5": 0.02, "C9": -0.78, "C12": 0.02, "C16": 0.02, "C20": 0.05, "C23": -0.08, "C24": -0.52, "C26": -0.77, "C28": -0.54, "C30": -0.2}, "work_function_eV": {"clean": 3.39, "with_it": 3.38}, "d_band_centre_of_the_bonded_atoms_when_clean_eV": -1.23, "largest_move_of_a_slab_atom_Å": 0.35, "wavenumbers_cm-1": "57 62 71 74 87 98 104 122 135 143 150 158 178 190 207 226 234 251 266 287 311 326 391 438 448 492 525 559 572 593 602 689 738 759 787 839 865 876 895 907 933 943 949 970 974 982 991 1039 1050 1073 1097 1134 1167 1170 1197 1202 1214 1217 1237 1257 1336 1355 1358 1360 1377 1393 1398 1421 1438 1445 1446 1449 1452 1512 2834 2836 2859 2863 2884 2893 2905 2914 2916 2919 2920 2937 2941 2962 2979 2982 3005 3006 3067", "poses_and_their_eV_above_it_on_the_structures_mesh": [["Al to 3 Al and 1 Ru; C to 1 Al (×4)", 0.0], ["Al to 3 Al and 1 Ru; C to 1 Al (×3)", 0.13], ["Al to 4 Al and 1 Ru; C to 1 Al (×4)", 0.18], ["Al to 4 Al and 1 Ru; C to 1 Al (×4)", 0.23], ["Al to 4 Al and 1 Ru; C to 1 Al (×2)", 0.39]], "structure_Å": "Al1 0.00 0.00 1.75; C2 1.18 -0.65 3.23; H3 1.19 -1.76 3.20; H4 0.67 -0.38 4.17; C5 2.63 -0.14 3.29; H6 2.68 0.96 3.29; H7 3.16 -0.50 4.19; H8 3.23 -0.49 2.43; C9 -1.93 -0.33 2.52; H10 -1.82 0.51 3.23; H11 -2.94 -0.10 2.10; C12 -2.03 -1.67 3.28; H13 -2.92 -1.71 3.93; H14 -2.11 -2.52 2.58; H15 -1.15 -1.85 3.91; C16 -0.90 7.01 3.56; H17 -1.65 7.70 3.97; H18 -0.12 6.87 4.31; H19 -0.44 7.50 2.68; C20 -1.55 5.68 3.17; H21 -2.38 5.87 2.46; H22 -2.04 5.24 4.06; C23 -0.64 4.64 2.60; C24 -1.14 3.34 2.13; H25 -1.99 2.94 2.71; C26 0.12 2.40 2.12; H27 0.17 1.89 3.10; C28 1.34 3.41 2.06; H29 2.16 3.10 2.73; C30 0.73 4.71 2.48; H31 1.33 5.56 2.80; Ru(s) 0.17 -0.44 -0.89; Al(s) -2.06 -0.45 0.14; Al(s) 2.40 -0.46 0.00; Al(s) 0.19 1.86 0.06; Al(s) -1.88 3.69 0.17; Al(s) 2.21 3.71 0.17"}, "notes_on_the_results": {"doubts": ["It has a ring that lies on the slab, and holds its Al by only one carbon, so it's well on the way to splitting."]}, "run_times": ["a search for a fragment's poses with the learned potential PET-MAD (157 atoms): 1,747 s on 16 vCPUs (AMD EPYC).", "relaxations with a learned potential, and not DFT (157 atoms): 53 s on one shared H100.", "rev-vdW-DF2 relaxation of a slab, 6 runs (126 to 157 atoms): 84 to 708 s each on 16 vCPUs (AMD EPYC, AMD EPYC 9755, Intel Xeon).", "rev-vdW-DF2 single point on a slab, with a search for lower electronic states, 3 runs (126 to 157 atoms): 52 to 586 s each on 16 vCPUs (AMD EPYC, AMD EPYC 9755).", "r²SCAN+rVV10 single point on a slab, with a search for lower electronic states, 2 runs (126 to 157 atoms): 325 to 660 s each on 16 vCPUs (AMD EPYC, AMD EPYC 9755).", "optB88-vdW single point on a slab, with a search for lower electronic states, 2 runs (126 to 157 atoms): 91 to 219 s each on 16 vCPUs (AMD EPYC, AMD EPYC 9755).", "RPBE single point on a slab, with a search for lower electronic states, 2 runs (126 to 157 atoms): 63 to 245 s each on 16 vCPUs (AMD EPYC, AMD EPYC 9755).", "rev-vdW-DF2 force constants of an adsorbate by finite differences in the DFT code, 6 runs (157 atoms): 1,773 to 2,383 s each on 16 vCPUs (AMD EPYC 9755, Intel Xeon Platinum 8488C)."]}